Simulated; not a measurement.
{"formula": "La2Pd2AsPO2", "space_group": "P4mm", "property": "surface energy and work function", "of": {"face": "(0 0 1)", "terminations": ["As, with 2 Pd at 1.37 Å beneath it as cut", "La, with 2 O at 1.16 Å, La at 2.33 Å and P at 4.12 Å beneath it as cut"]}, "method": {"name": "r²SCAN on a slab", "program": "dft", "known_error": "In our r²SCAN tests, work functions were 0.2 eV too low on average and up to 0.7 (37 faces of 16 crystals), and five elements' mean surface energies within 21% of measurement; compounds' are untested."}, "notes": ["The surface stress is rough: in our test on one face of a metal, it went from 0.8 to 1.9 N/m with the mesh and the thickness.", "The cut breaks 22.7 La–As (3.43 Å) bonds per nm², for the two new faces together.", "The slab's two sides differ, so its energy and stress are their means, and any pair of numbers is in the order of the terminations.", "The slab is bare and stoichiometric. A learned potential (PET-OMat) chose its cut and starting positions, from which r²SCAN relaxed it, with its middle held. A reconstruction may have been missed, and no other thickness was tried."], "values": {"mean_surface_energy_J_per_m2": 0.98, "work_function_eV": [4.42, 3.19], "mean_tensile_surface_stress_averaged_over_directions_N_per_m": -1.3, "outer_atoms_move_out_from_slab_middle_A": [{"As": -0.19}, {"La": -0.27}]}, "structure": {"cell": {"a": 4.196, "c": 8.33}, "sites": [["La", "1a", 0, 0, 0], ["La", "1b", 0.5, 0.5, 0.2798], ["Pd", "2c", 0.5, 0, 0.6496], ["As", "1a", 0, 0, 0.4854], ["P", "1b", 0.5, 0.5, 0.7855], ["O", "2c", 0.5, 0, 0.14]], "relaxed_in": "r²SCAN", "starting_structure": "a calculated one from the Open Quantum Materials Database", "slab": {"atoms": 32, "thickness_A": 16.7, "surface_cell": {"a": 4.2, "b": 8.39, "gamma": 90.0}}}, "ground_state": {"method": "r²SCAN", "program": "dft", "energy_above_hull_meV_per_atom": 8, "magnetic_order": "none"}, "notes_on_the_results": {"notes": ["Relaxing doubles the face's cell."]}, "run_times": {"this_property": ["The learned potential PET-OMat, first guess at the structure, which DFT may not use (8 atoms): 7 s on 4 vCPUs (Intel Xeon).", "The learned potential PET-OMat, screening and relaxations of candidate slabs, 4 runs (at most 112 atoms): from 34 s (1 face) to 4.2 min (13 faces) on 16 vCPUs, summing to 6.0 min.", "r²SCAN relaxation in a fixed cell, 4 runs (cell with vacuum): from 27 s (24 atoms, 36 k-points, 6 steps) to 2.1 min (32 atoms, 45 k-points, 6 steps) on 16 vCPUs, summing to 5.1 min.", "r²SCAN single point, 5 runs: from 18 s (16 atoms, 728 k-points) to 95 s (24 atoms, 78 k-points, cell with vacuum) on 16 vCPUs, summing to 4.6 min.", "r²SCAN single point, 2 runs (8 atoms): 84 s (1,456 k-points) and 2.3 min (1,404 k-points) on 4 vCPUs (Intel Xeon).", "Together these used 4.4 vCPU-hours.", "These runs were for 4 cuts of its faces together."]}}